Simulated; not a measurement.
{"property": "binding of a point defect to a dislocation", "host": "AlN", "host_structure": "wurtzite", "dislocation": "threading edge (a-type) dislocation", "burgers_vector": "1/3⟨11-20⟩, 3.11 Å long", "line": "[0001]", "glide_plane": "{1-100}", "form": "4 ring (rings as seen along the line)", "defect": "Co in place of Al", "series": ["Substitutes for Al, and its vacancy, at the threading edge (a-type) dislocation (4 ring) in AlN, by defect", "Co in place of Al at the dislocations of AlN, by dislocation"], "definition": "The defect's energy in the perfect crystal less that at its best place found at the core, each over the same cell without it, so that a positive value means attraction. The defect is defined by the atoms added and removed, and may take any shape. The main value has the Fermi level at the middle of each method's own gap, and on each side the charge that HSE06 makes stable there, among those found. The cores' own bands keep their filling.", "cell": "A periodic cell of 680 atoms, 10.0 Å long along the line, has two straight dislocations of opposite sign. Each lies 18 Å from the nearest other, and the cell was strained to cancel its mean stress, except along the line. One dislocation takes the defect.", "method": "Plane-wave PAW DFT in our DFT code, at 0 K, with no vibrations or spin–orbit coupling. Every run has a cutoff of 330 eV (the middle of its fade, and below the program's default for many elements) and Gaussian smearing of 0.01 eV. r²SCAN relaxed the structures, at its own lattice. The values in HSE06 and a dielectric-dependent r²SCAN hybrid (23.6% exact exchange, which is 1/ε∞ in r²SCAN) are single points on those. Each supercell's energy follows our DFT code's search for lower electronic states, magnetic ones included. The reference is a perfect supercell of 672 atoms with the same length along the line. Forces are under 0.02 eV/Å, at the k-point (¼, ¼, ¼). Charged cells have Kumagai and Oba's correction, with r²SCAN's static permittivity (a mean of 8.2), and the two cells are aligned by the potential at the atoms farthest from the cores. A charge counts only where our own test finds its carriers bound to the defect, and not spread through the cell or along a core. A carrier that only a hybrid's own relaxation would trap is missed.", "search": "At the core the learned potential PET-OMat made 63 relaxations, from unlike sites and from random leaps. At each charge of the main search another learned potential relaxed 43 starts. DFT relaxed 24 structures: the lowest of those and some sites picked for their strain or bonding, and at other charges its own lowest and some with a bond opened. The perfect crystal was searched likewise, with 5 in DFT.", "known_errors": "This kind of calculation missed its small check against measurements. In Si, r²SCAN binds neutral O 44% and neutral B 90% more strongly than measured, and neutral Au 53% more weakly, though measurements average over sites. A weaker check of sites, mostly against images of nitride alloys, passed with 9 of 10: in eight cases in GaN, AlN and diamond (four from one experiment) r²SCAN puts the solute on the observed side of the core, as its size alone would, and in GaN it picks the dislocation that gathers more Al, but not the one that gathers more Mg. Binding energies in other hosts, and the charge levels, are unchecked. In 15 repeats, a cell with 1.8 times the atoms changed r²SCAN's binding by 0.025 eV (3%) on average, and by up to 0.08 eV (20%) for a charged dopant in GaAs. In 5, a longer line changed it by 0.016 eV (1%) on average. In 29 random cases, two searches from different seeds, one twice as wide and neither with exchanges of atoms, gave main values within 0.05 eV in 25. For a vacancy and an interstitial in SiC they differed by 0.6 and 0.7 eV (19 and 66%). In 6 cases the energy at some charge differed by over 0.1 eV, so the other charges and the levels are less sure. On 67 bindings in 14 semiconductors, r²SCAN in VASP differed by 0.024 eV (2%) on average, and at most by 0.18 eV (43%), for Cu in InP. That leaves out five in which VASP ended in another spin state, and those in which it gave no value. In 58 tests of r²SCAN, PBEsol and RPBE on small cells, these settings gave forces within 0.5% of those at 600 eV with the default cores.", "doubts": ["Some of these results are doubtful; see the notes after them."], "charge": {"at_the_core": -1, "in_the_perfect_crystal": -1}, "binding_energy_eV": {"r²SCAN": 1.32, "HSE06": 1.27, "dielectric-dependent r²SCAN hybrid": 1.33}, "agreement": "All find attraction. They span 0.06 eV, or 5% of their mean size.", "by_charge": {"+2": {"r²SCAN at the core": "leaves holes in a band", "r²SCAN in the perfect crystal": "4 N at 1.80–1.82 Å, 0.0 μB, and metastable, as freeing carriers to a band gains 0.09 eV"}, "+1": {"r²SCAN at the core": "3 N at 1.75–1.85 Å, 3.0 μB", "r²SCAN in the perfect crystal": "4 N at 1.90 Å, 5.0 μB", "binding_eV": {"r²SCAN": 1.51, "HSE06": 1.4}}, "0": {"r²SCAN at the core": "3 N at 1.79–1.92 Å, 4.0 μB", "r²SCAN in the perfect crystal": "4 N at 1.93–1.97 Å, 4.0 μB", "binding_eV": {"r²SCAN": 1.35, "HSE06": 1.22}}, "−1": {"r²SCAN at the core": "3 N at 2.00–2.11 Å, 3.0 μB", "r²SCAN in the perfect crystal": "4 N at 2.01–2.02 Å, 3.0 μB", "binding_eV": {"r²SCAN": 1.32, "HSE06": 1.27}}, "−2": {"r²SCAN at the core": "4 N + 1 Al at 2.12–2.47 Å, 2.0 μB, but not stable while the clean core is neutral, so the core itself may hold these carriers", "r²SCAN in the perfect crystal": "4 N at 2.04–2.12 Å, 2.0 μB"}}, "charge_levels": {"about": "Transitions between the charges that count, in eV above the perfect crystal's valence edge, so with no shallow, hydrogen-like ones. HSE06 has only the charges that r²SCAN makes stable in or near its gap, at the core or in the crystal. The core's are given only within the window in which the clean core stays neutral, as judged by the clean array's bands and by opening a bond to trap two carriers, with like trials of one. Here it's narrowed by a deeper trap, which separate runs found by relaxing a guest's charged form without the guest.", "r²SCAN": {"crystal's_gap": 4.91, "in_the_perfect_crystal": {"+1/0": 0.55, "0/−1": 1.86, "−1/−2": 4.73}, "window": [0.56, 3.09], "at_the_core": {"+1/0": 0.71, "0/−1": 1.9}, "binding_eV_with_the_Fermi_level_at_the_window's_ends": [1.5, 1.32]}, "HSE06": {"crystal's_gap": 5.59, "in_the_perfect_crystal": {"+1/0": 0.56, "0/−1": 2.11, "−1/−2": 5.55}, "window": [0.63, 3.72], "at_the_core": {"+1/0": 0.73, "0/−1": 2.06}, "binding_eV_with_the_Fermi_level_at_the_window's_ends": [1.33, 1.27]}}, "by_place": {"about": "r²SCAN's binding at each unlike place that it relaxed, with the charge 0 there and in the perfect crystal. It leaves out 1 where the defect didn't hold that charge or the other dislocation changed, which may be lower.", "columns": ["x from the core's middle (Å)", "y", "the clean site's volume (% over the crystal's)", "nearest atoms", "binding (eV)"], "rows": [[-2.4, 1.7, 12.4, "3 N at 1.79–1.92 Å", 1.35], [0.0, 0.2, 8.5, "5 N at 2.00–2.49 Å, with 2 μB, for 4 in the crystal", 1.05], [1.4, -1.4, -0.8, "3 N at 1.82–1.92 Å", 1.02], [-1.2, -1.2, -0.9, "3 N at 1.86–1.95 Å", 0.93], [0.0, 0.3, 8.5, "5 N at 2.12–2.24 Å", 0.76], [0.0, -2.5, -8.9, "4 N at 1.85–1.94 Å", 0.34], [13.2, -0.7, -1.1, "4 N at 1.93–1.96 Å", 0.0, "between the dislocations"]]}, "structures_in_r²SCAN": {"about": "Of the main states. Atoms are given in Å from the guest, with z along the line, and at the core y normal to {1-100}. The crystal's nearest neighbours are 1.89 Å apart. A Löwdin charge depends on its basis, and suits only a comparison of the two places.", "clean_core": {"period_ang": 4.98, "in_4.98_ang_of_line": {"rings_of_3_4_5_or_7_atoms": {"4": 2}, "atoms_without_their_four_usual_neighbours": {"Al bonded to 5 N": 1, "N bonded to 5 Al": 1}}, "shortest_and_longest_bonds_ang": {"Al–N": [1.82, 2.23]}, "least_and_greatest_bond_angle_deg": [71, 149]}, "at_the_core": {"ang_from_the_core's_middle": 2.3, "side": "away from the extra half-plane (stretched)", "clean_site's_Voronoi_volume_percent_over_the_crystal's": 11.4, "clean_site's_neighbours": {"N": 4}, "electron's_potential_energy_at_the_clean_site_over_the_far_atoms'_eV": -0.92, "nearest_atoms": "3 N at 2.00–2.11 Å", "ang_off_its_site": 0.08, "host_atoms_that_moved_over_0.3_bonds": 0, "Lowdin_charge_e": 1.22, "moment_added_to_the_cell_muB": 3.0, "guest's_Hirshfeld_moment_muB": 2.51, "charge_correction_eV": 0.05, "atoms": ["Co 0.00 0.00 0.00", "N -0.09 -0.01 2.00", "N -0.15 1.93 -0.63", "N 1.85 -0.76 -0.64", "N -2.12 -1.16 -0.63", "Al -0.57 -2.73 -0.05", "Al -0.16 1.81 2.44", "Al 1.71 -0.73 2.42", "N -0.04 0.02 -3.10", "Al -0.15 1.81 -2.52", "Al 1.49 2.74 -0.05", "Al 1.74 -0.73 -2.54", "Al -1.81 -1.15 2.34", "Al -1.83 2.66 -0.05", "N -0.55 -2.70 1.81", "Al 3.34 0.25 -0.04", "Al 2.28 -2.49 -0.04"]}, "in_the_perfect_crystal": {"nearest_atoms": "4 N at 2.01–2.02 Å", "ang_off_its_site": 0.0, "host_atoms_that_moved_over_0.3_bonds": 0, "Lowdin_charge_e": 1.23, "moment_added_to_the_cell_muB": 3.0, "guest's_Hirshfeld_moment_muB": 2.48, "charge_correction_eV": 0.06, "atoms": ["Co 0.00 0.00 0.00", "N 1.65 -0.95 -0.64", "N 0.00 1.91 -0.64", "N -1.65 -0.95 -0.64", "N 0.00 0.00 2.02", "Al -1.55 -0.89 2.48", "Al 1.55 -0.89 2.48", "Al 0.00 1.79 2.48", "Al -1.55 -0.90 -2.49", "Al 0.00 1.79 -2.49", "Al 1.55 -0.90 -2.49", "N 0.00 0.00 -3.10", "Al -3.10 -0.01 -0.01", "Al -1.55 2.69 -0.01", "Al -1.56 -2.69 -0.01", "Al 1.56 -2.68 -0.01", "Al 3.10 -0.01 -0.01", "Al 1.55 2.69 -0.01"]}}, "notes_on_the_results": {"doubts": ["With the guest replaced by Al again, the dislocation relaxed up to 0.46 eV below the clean cell in r²SCAN. In every method such a fall is taken off the binding of each state whose core has changed in that way, which the main one's hasn't. A state that is only about halfway there is unsure by the whole fall, and a level includes any difference between its two charges' falls."]}, "run_times": ["r²SCAN relaxation of the host alone in the dipole's cell, with a search for lower electronic states, in our DFT code (680 atoms): 462 s on 16 vCPUs (AMD EPYC).", "a search of a defect's sites and shapes, with the learned potential PET-OMat, 2 runs (672 to 680 atoms): 113 to 131 s each on 16 vCPUs (Intel Xeon).", "r²SCAN relaxation of the defect in the dipole's cell, with a search for lower electronic states, in our DFT code, 24 runs (680 atoms): 42 to 146 s each on one H100.", "relaxations with a learned potential, and not DFT, 10 runs (672 to 680 atoms): 7 to 21 s each on one shared H100.", "r²SCAN relaxation of the host after the guest has left, in the dipole's cell, with a search for lower electronic states, in our DFT code, 5 runs (680 atoms): 22 to 25 s each on one H100.", "HSE06 single point of the defect in the dipole's cell, with a search for lower electronic states, in our DFT code, 4 runs (680 atoms): 104 to 154 s each on one H100.", "HSE06 single point of the host alone in the dipole's cell, with a search for lower electronic states, in our DFT code (680 atoms): 38 s on one H200.", "HSE06 single point of the host after the guest has left, in the dipole's cell, with a search for lower electronic states, in our DFT code (680 atoms): 39 s on one H100.", "r²SCAN relaxation of carriers that the clean core traps, in the dipole's cell, with a search for lower electronic states, in our DFT code, 4 runs (680 atoms): 784 to 5,592 s each on 16 vCPUs (AMD EPYC, Intel Xeon).", "r²SCAN relaxation of the host after the guest has left, in the dipole's cell, with a search for lower electronic states, in our DFT code (680 atoms): 2,333 s on 16 vCPUs (Intel Xeon).", "HSE06 single point of carriers that the clean core traps, in the dipole's cell, with a search for lower electronic states, in our DFT code (680 atoms): 1,411 s on 32 vCPUs (Intel Xeon).", "HSE06 single point of the host after the guest has left, in the dipole's cell, with a search for lower electronic states, in our DFT code (680 atoms): 1,830 s on 32 vCPUs (Intel Xeon).", "dielectric-dependent r²SCAN hybrid single point of the defect in the dipole's cell, with a search for lower electronic states, in our DFT code (680 atoms): 190 s on one H100.", "dielectric-dependent r²SCAN hybrid single point of the host alone in the dipole's cell, with a search for lower electronic states, in our DFT code (680 atoms): 60 s on one H200.", "r²SCAN relaxation of the host alone in the perfect supercell, with a search for lower electronic states, in our DFT code (672 atoms): 371 s on 16 vCPUs (AMD EPYC).", "r²SCAN relaxation of the defect in the perfect supercell, with a search for lower electronic states, in our DFT code, 5 runs (672 atoms): 39 to 204 s each on one H100.", "HSE06 single point of the defect in the perfect supercell, with a search for lower electronic states, in our DFT code, 5 runs (672 atoms): 88 to 433 s each on one H100.", "HSE06 single point of the host alone in the perfect supercell, with a search for lower electronic states, in our DFT code (672 atoms): 45 s on one H200.", "dielectric-dependent r²SCAN hybrid single point of the defect in the perfect supercell, with a search for lower electronic states, in our DFT code (672 atoms): 80 s on one H100.", "dielectric-dependent r²SCAN hybrid single point of the host alone in the perfect supercell, with a search for lower electronic states, in our DFT code (672 atoms): 54 s on one H200."]}